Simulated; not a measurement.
{"formula": "Ba2SrIrO6", "space_group": "Fm-3m", "property": "Bader charges", "method": {"name": "r²SCAN, with Bader's analysis of the density", "program": "our DFT code", "known_error": "In our tests on over 100 crystals, our DFT code's and VASP's mean charges of an element differed by 0.01 e in the median, and by about 0.3 e at most, in perchlorates, where our DFT code's match a calculation with all the electrons."}, "notes": ["A Bader charge is not an oxidation state: in a salt it's usually smaller, and in an alloy it also counts how the atoms share the space.", "Our own script averages the atoms' charges, and gives any maximum of the density on a bond between two like atoms of a non-metal or metalloid to those atoms.", "The values leave out spin–orbit coupling.", "The remaining notes are on the crystal's structure and ground state.", "A real form can lie above another if it is made at high pressure or temperature. DFT can also misrank two forms, as r²SCAN puts rutile above anatase, and hcp Co above bcc.", "The magnetic orders were compared without spin–orbit coupling, which is strong on Ir, and can change which is lowest.", "r²SCAN can choose the wrong magnetic order, or give one to a crystal that really has none."], "caution": "The crystal's structure or ground state is in some doubt; see the notes after the results.", "values": {"mean_charges_e": {"Ba": 1.61, "Sr": 1.57, "Ir": 2.32, "O": -1.18}, "mean_basin_volumes_Å3": {"Ba": 24.3, "Sr": 14.6, "Ir": 10.2, "O": 14.0}}, "structure": {"cell": {"a": 8.567}, "sites": [["Ba", "8c", 0.25, 0.25, 0.25], ["Sr", "4a", 0, 0, 0], ["Ir", "4b", 0.5, 0.5, 0.5], ["O", "24e", 0.2758, 0, 0]], "relaxed_in": "r²SCAN", "starting_structure": "a measured one from the Crystallography Open Database"}, "ground_state": {"method": "r²SCAN", "program": "our DFT code", "energy_above_hull_meV_per_atom": 10, "magnetic_order": "antiferromagnetic", "kind_of_order_is_decided_in_this_method": false}, "notes_on_the_results": {"notes": ["The remaining notes are on the crystal's structure and ground state.", "The crystal's relaxation began in space group R-3m with 10 atoms in the primitive cell, and ended within 0.03 Å of the higher symmetry of space group Fm-3m.", "The crystal lies 10 meV per atom above another structure of this formula, one from our own calculations in space group C2/m.", "The magnetic order is undecided, since the states that were compared may fill their orbitals differently.", "Without a U, the gap in r²SCAN of a compound with moments on an open d shell can be several times too narrow."]}, "run_times": {"this_property": ["Our DFT code, r²SCAN single point with Bader charges (20 atoms, 108 k-points, spin-polarised): 19 s on 16 vCPUs (AMD EPYC)."]}}